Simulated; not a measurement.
{"formula": "Cu2TeSeS2", "space_group": "Cmc2_1", "property": "electric field gradients and quadrupole couplings", "method": {"name": "r²SCAN", "program": "dft", "known_error": "In our tests on 74 crystals, 83 quadrupole couplings of various elements lay typically 10% from the measured ones, and within 25% four times in five, though small ones can be far off."}, "notes": ["The gradients are for atoms at rest. Vzz is the tensor's principal value of largest size. A coupling is the size of eQVzz/h, for the isotope's tabulated quadrupole moment Q (Stone, IAEA, INDC(NDS)-0833, 2021).", "Spin–orbit coupling is left out, which can move the gradients at and beside Te. In our tests it moved some heavy elements' by next to nothing, and Bi's in Bi₂Se₃ by over half.", "The remaining notes are on the crystal's structure and ground state.", "r²SCAN puts Cu's and Ag's filled d levels too high, so such a compound's gap is typically 0.6 to 1.1 eV too narrow, and can close."], "values": {"sites": {"Cu": {"Vzz_1e21_V_per_m2": 4.53, "asymmetry": 0.25, "Vzz_axis": "towards a neighbouring Se", "isotope": "63Cu", "quadrupole_coupling_size_MHz": 24.1, "highest_NQR_line_MHz": 12.2}, "Te": {"Vzz_1e21_V_per_m2": -37.6, "asymmetry": 0.4}, "Se": {"Vzz_1e21_V_per_m2": 43.5, "asymmetry": 0.3}, "S": {"Vzz_1e21_V_per_m2": 14.5, "asymmetry": 0.2, "isotope": "33S", "quadrupole_coupling_size_MHz": 24.3, "highest_NQR_line_MHz": 12.2}}}, "structure": {"cell": {"a": 11.221, "b": 7.651, "c": 6.178}, "sites": [["Cu", "8b", 0.1862, 0.1432, 0], ["Te", "4a", 0, 0.2818, 0.4634], ["Se", "4a", 0, 0.2629, 0.8753], ["S", "8b", 0.1913, 0.1382, 0.3706]], "relaxed_in": "r²SCAN", "starting_structure": "a calculated one from the Alexandria database"}, "ground_state": {"method": "r²SCAN", "program": "dft", "energy_above_hull_meV_per_atom": 77, "magnetic_order": "none"}, "notes_on_the_results": {"notes": ["By Löwdin's projections, Cu's d orbitals hold 9.75 electrons, and dxy + dx²−y² − (dxz + dyz)/2 − dz² is +0.03, with z along the axis of Vzz. These counts move charge from anions to cations, so they compare only between sites with like neighbours, and to about 0.03 electron. A positive imbalance makes Vzz more positive, but uneven p orbitals, which aren't counted, often outweigh it."]}, "run_times": {"this_property": ["r²SCAN single point with electric field gradients (12 atoms, 150 k-points): 31 s on 4 vCPUs (AMD EPYC).", "r²SCAN single point (12 atoms, 150 k-points): 43 s on 4 vCPUs (AMD EPYC).", "Together these used 4.9 vCPU-minutes."]}}